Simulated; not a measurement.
{"subject": "Segregation of Zr to the coincidence interface of Cu(111) with Ti(0001)", "series": ["Guests at the coincidence interface of Cu(111) with Ti(0001), in which the guest changes", "Zr at the interfaces of Cu (fcc), in which the other material or the faces that meet changes"], "method": "Plane-wave PAW r²SCAN, at a cutoff of 450 eV, with no spin–orbit coupling, zero-point energy or entropy. The periodic cell has 120 sites and one guest for every 0.66 nm² of the interface, 8.8 Å from its images. Its size is fixed, and its second interface, whose atoms are held, is 14.7 Å away across the Cu. The learned potential PET-MAD proposed forms at the interface from 19 starts. r²SCAN relaxed 4 of those forms, mostly the likeliest to be lowest. The perfect crystal, in a cell of 108 sites, was searched likewise. The starts had the guest both on sites and in holes, and an atom that it replaces goes to the perfect crystal. A guest beside a vacancy wasn't tried, and a large one may lie lower there. Nor was it tried on the sites of the Ti or inside that, where it may lie lower. Relaxations ran to 0.015 eV/Å, looser than the program's default, on 6 k-points with a Gaussian smearing of 0.25 eV. Each energy is a single point on 35 k-points, at a smearing of 0.15 eV, with a search for lower electronic states, extrapolated to no smearing. In those the program solves a few k-points and interpolates to the rest, which isn't its default, and the search's trials take a coarser mesh. The other cells' meshes are about as dense. The other methods are such single points on r²SCAN's lowest structures, scaled to their own volume of Cu: PBEsol (360 eV, lengths × 0.9964) and RPBE (360 eV, lengths × 1.0269). Neighbours are an element's atoms up to 1.25 times as far as its nearest. A Bader charge is left out where the program warned that the basins are ill-defined. A segregation energy is a form's energy less that of the guest's lowest form in the perfect crystal, so a negative one means that the interface binds it. Whether the guest would dissolve or precipitate isn't tested.", "known_errors": "In our tests on 6 cases at interfaces, twice the area moved the lowest segregation energy by 0.04 eV on average (8% of the mean size, and at most 0.11 eV), and the change in the work of separation by 0.07 eV on average (8% of the mean size, and at most 0.18 eV). Harder searches on other potentials found a form over 0.05 eV lower, in the bulk or at the interface, in none of 20 random cases, and on the faces in 4 of 20. None of those tests had a compound wire or SiO2. ", "lab_check": "Too few measurements could be compared to pass or fail our segregation energies at interfaces. Against the only one, a loosely measured enthalpy at Al's interface with Al₂O₃, r²SCAN bound the guest too weakly, by 57% of the measured size.", "clean_interface": {"method": "r²SCAN", "surface_cells_of_wire_and_partner": [4, 3], "angle_between_their_shortest_lattice_vectors_deg": 30.0, "wire_strain_percent": 0, "partner_principal_strains_percent": [-0.6, -0.6], "wire_thickness_A": 14.7, "partner_thickness_A": 9.2, "wire_atoms_in_a_full_layer": 12, "wire_atoms_added_at_the_interface": 0, "wires_outer_layers": [{"atoms": 12, "spacing_from_the_partners_first_layer_A": 2.27}], "pairs_across_the_interface": {"Cu-Ti": {"shortest_A": 2.49, "within_3.5_A": {"pairs_per_nm2": 54.2, "mean_A": 2.88}}}, "work_of_separation_J_m2": 3.37, "work_of_parting_one_layer_within_the_wire_J_m2": 2.93, "found_by": "learned potentials' searches over translations and the number of the wire's atoms, with the lowest forms relaxed in r²SCAN. The orientation and termination were chosen, and the interface was kept sharp."}, "in_the_perfect_crystal": [{"form": "in place of Cu", "r²SCAN": {"site_without_the_guest": {"neighbours": "12 Cu at a mean 2.53 Å", "Voronoi_volume_A3": 11.4}, "guest_to_neighbours_A": {"Cu": [2.63, 2.63, 2.63, 2.63, 2.63, 2.63, 2.63, 2.63, 2.63, 2.63, 2.63, 2.63]}, "guest_Voronoi_volume_A3": 12.9, "largest_move_of_the_host_A": 0.11, "guest_Bader_charge_e": 1.51, "guest_Hirshfeld_moment_muB": 0.0}, "PBEsol": {"guest_Hirshfeld_moment_muB": 0.0}, "RPBE": {"guest_Hirshfeld_moment_muB": 0.0}}], "at_the_interface": [{"form": "in place of Cu, 1.1 Å from the plane (the roomiest site)", "such_places_per_nm2": 13.55, "r²SCAN": {"site_without_the_guest": {"neighbours": "9 Cu at a mean 2.54 Å and 1 Ti at a mean 2.49 Å", "Voronoi_volume_A3": 12.5}, "guest_to_neighbours_A": {"Cu": [2.6, 2.64, 2.65, 2.65, 2.66, 2.66, 2.66, 2.7, 2.7], "Ti": [2.66, 3.16, 3.19]}, "guest_Voronoi_volume_A3": 14.4, "largest_move_of_the_host_A": 0.34, "guest_Hirshfeld_moment_muB": 0.0, "segregation_energy_eV": -0.12}, "PBEsol": {"guest_Hirshfeld_moment_muB": 0.0}, "RPBE": {"guest_Hirshfeld_moment_muB": 0.0}}, {"form": "in place of Cu, 3.2 Å from the plane (the tightest site)", "such_places_per_nm2": 13.55, "r²SCAN": {"site_without_the_guest": {"neighbours": "12 Cu at a mean 2.54 Å", "Voronoi_volume_A3": 11.5}, "guest_to_neighbours_A": {"Cu": [2.6, 2.61, 2.62, 2.62, 2.63, 2.63, 2.64, 2.66, 2.68, 2.68, 2.69, 2.69]}, "guest_Voronoi_volume_A3": 13.1, "largest_move_of_the_host_A": 0.23, "guest_Bader_charge_e": 1.5, "guest_Hirshfeld_moment_muB": 0.0, "segregation_energy_eV": -0.04}}, {"form": "in place of Cu, 3.2 Å from the plane", "such_places_per_nm2": 4.52, "r²SCAN": {"site_without_the_guest": {"neighbours": "12 Cu at a mean 2.53 Å", "Voronoi_volume_A3": 11.5}, "guest_to_neighbours_A": {"Cu": [2.6, 2.6, 2.6, 2.63, 2.63, 2.64, 2.66, 2.66, 2.66, 2.67, 2.67, 2.67]}, "guest_Voronoi_volume_A3": 13.0, "largest_move_of_the_host_A": 0.18, "guest_Bader_charge_e": 1.49, "guest_Hirshfeld_moment_muB": 0.0, "segregation_energy_eV": -0.01}}, {"form": "in place of Cu, 1.1 Å from the plane", "such_places_per_nm2": 4.52, "r²SCAN": {"site_without_the_guest": {"neighbours": "9 Cu at a mean 2.55 Å and 3 Ti at a mean 2.75 Å", "Voronoi_volume_A3": 12.3}, "guest_to_neighbours_A": {"Cu": [2.55, 2.55, 2.55, 2.66, 2.66, 2.66, 2.69, 2.69, 2.7], "Ti": [2.91, 2.93, 2.93]}, "guest_Voronoi_volume_A3": 13.9, "largest_move_of_the_host_A": 0.17, "guest_Hirshfeld_moment_muB": 0.0, "segregation_energy_eV": 0.1}}], "lowest_form": {"segregation_energy_eV": {"r²SCAN": -0.12, "PBEsol": -0.14, "RPBE": -0.14}, "agreement": "The methods agree on the sign. In r²SCAN, PBEsol and RPBE the interface binds the guest. They span 0.02 eV, or 14% of the largest."}, "cohesion": {"method": "The cell is parted between its two materials by 13 Å of vacuum, with a dipole correction, and relaxed. The change in the work of separation is the guest's energy on the faces less that in its lowest form at the interface (Rice and Wang's measure), so a positive one strengthens it and a negative one embrittles it. This is ideal brittle parting, with no plasticity, and it matters only as far as the guest gathers there. r²SCAN relaxed 4 of the potential's forms on the faces. The two materials stay joined at the cell's second interface.", "lab_check": "This sort missed its lab check, of the sign of a guest's effect on adhesion. With the guest in the lowest form that counted on either face, r²SCAN (in some cases r²SCAN+rVV10) had the right sign in 12 of 13 cases where it lowers a measured adhesion, and in 6 of 11 where it raises one (3 of 11 before we found values on oxides' faces unsound, and stopped counting them). With the guest kept on the wire's face those were 9 of 13 and 9 of 11. Most of the measurements are loose, and a bare face can be far more reactive than a real one.", "doubts": ["Some of these results are doubtful; see the notes after them."], "with_the_guest_on_the_face_of_the_wire": {"form": "in place of Cu, 0.5 Å beyond the outermost plane of the face of Cu", "r²SCAN": {"site_without_the_guest": {"neighbours": "9 Cu at a mean 2.52 Å"}, "guest_off_that_site_A": 0.46, "guest_to_neighbours_A": {"Cu": [2.64, 2.64, 2.64, 2.64, 2.64, 2.64, 2.84, 2.84, 2.84]}, "largest_move_of_the_host_A": 0.09, "guest_Bader_charge_e": 1.45, "guest_Hirshfeld_moment_muB": 0.0, "change_in_work_function_eV": -0.43, "segregation_energy_eV": -0.36}, "PBEsol": {"guest_Hirshfeld_moment_muB": 0.0}, "RPBE": {"guest_Hirshfeld_moment_muB": 0.0}, "change_in_work_of_separation_eV_per_guest": {"r²SCAN": -0.25, "PBEsol": -0.17, "RPBE": 0.15}, "at_this_coverage": {"r²SCAN": {"J_m2": -0.06, "percent_of_the_clean_work": -1.8}}, "agreement": "The methods disagree on the sign. In r²SCAN and PBEsol it lowers the work of separation of the interface. In RPBE it raises the work of separation of the interface. They span 0.40 eV, or 160% of the largest."}, "with_the_guest_on_the_face_of_the_other_material": {"form": "added, 2.0 Å beyond the outermost plane of the face of Ti", "r²SCAN": {"guest_to_neighbours_A": {"Ti": [2.37]}, "largest_move_of_the_host_A": 0.41, "guest_Hirshfeld_moment_muB": 0.83, "change_in_work_function_eV": -0.55, "segregation_energy_eV": 0.35}, "PBEsol": {"guest_Hirshfeld_moment_muB": 0.54}, "RPBE": {"guest_Hirshfeld_moment_muB": 0.6}, "change_in_work_of_separation_eV_per_guest": {"r²SCAN": 0.46, "PBEsol": 0.49, "RPBE": 0.72}, "at_this_coverage": {"r²SCAN": {"J_m2": 0.11, "percent_of_the_clean_work": 3.3}}, "agreement": "The methods agree on the sign. In r²SCAN, PBEsol and RPBE it raises the work of this parting, which isn't the easiest. They span 0.26 eV, or 36% of the largest."}, "notes_on_the_results": {"doubts": ["In r²SCAN, PBEsol and RPBE, on the faces, the cell without the guest is magnetic, and the guest can change its moments.", "The clean Cu parts more easily within itself, so this isn't where the joint would break, and its own atoms may also gain by staying on the other face."]}}, "structure": {"about": "The lowest form at the interface, relaxed in r²SCAN, in Å, from the guest outwards. The interface is normal to z.", "cell": [[7.585, 4.379, 0.0], [-7.585, 4.379, 0.0], [0.0, 0.0, 23.902]], "atoms": "Zr 0.00 0.00 0.00; Cu 1.28 -2.26 -0.02; Cu -1.30 2.29 -0.01; Cu -2.64 0.21 -0.10; Cu 1.21 2.36 -0.09; Ti -0.33 0.72 2.54; Cu -1.43 -2.24 -0.07; Cu -0.01 -1.47 -2.22; Cu 2.66 0.20 -0.08; Cu 1.29 0.80 -2.23; Cu -1.30 0.80 -2.23; Ti -0.27 -2.23 2.23; Ti 2.16 -0.83 2.20; Cu 2.48 -1.38 -2.15; Cu -2.53 -1.38 -2.15; Ti -2.79 -0.86 2.19; Cu -0.03 2.96 -2.17; Ti 2.24 2.05 2.20; Ti -2.82 2.10 2.20; Ti -0.33 3.56 2.19; Cu 3.66 -2.08 -0.06; Cu 0.00 -4.25 -0.11; Cu -3.80 -2.09 -0.02; Cu 1.26 -3.61 -2.20; Cu -1.27 -3.61 -2.20; Cu 3.82 0.80 -2.19; Cu -3.82 0.80 -2.20; Cu -1.26 -0.70 -4.25; Cu 1.27 -0.70 -4.25; Cu 0.00 1.49 -4.26; Ti -1.21 -0.85 4.54; Ti 1.43 0.66 4.54; Cu -5.04 -0.01 -0.14; Cu 5.08 -0.04 -0.14; Cu 0.00 -2.91 -4.27; Ti -1.21 2.20 4.52; Ti 1.35 -2.23 4.49; Cu -2.54 1.50 -4.28; Cu 2.55 1.50 -4.27; Ti 4.73 0.68 2.20; Cu 5.03 -1.44 -2.18; Cu -5.05 -1.43 -2.19; Cu -2.52 -2.87 -4.25; Cu 2.53 -2.87 -4.24; Cu 3.79 -0.69 -4.22; Cu -3.78 -0.69 -4.24; Ti -3.66 0.66 4.43; Ti 1.33 3.55 4.42; Ti -5.37 0.68 2.22; Ti -1.16 -3.71 4.44; Ti 3.87 -0.80 4.43; Ti -3.70 -2.23 4.46; Cu 0.01 0.02 -6.31; Cu -1.25 -2.17 -6.31; Cu -2.51 0.02 -6.30; Cu 1.28 -2.17 -6.31; Cu 2.55 0.02 -6.30; Cu 1.28 2.21 -6.31; Cu -1.25 2.21 -6.31; Ti -0.36 0.71 6.88; Ti -0.33 -2.24 6.88; Ti 2.18 -0.79 6.88; Ti -2.89 -0.78 6.88; Ti 2.20 2.16 6.88; Cu -6.32 -0.70 -4.24; Cu 6.32 -0.70 -4.24; Cu -3.77 -2.16 -6.32; Cu 3.80 -2.16 -6.31; Ti -2.87 2.15 6.87; Ti -0.35 3.61 6.87; Cu -5.04 0.02 -6.30; Cu 5.07 0.02 -6.30; Ti 4.70 0.70 6.84; Cu 1.30 0.73 -8.35; Cu -1.23 0.73 -8.37; Cu 0.03 -1.45 -8.37; Ti -5.41 0.69 6.85; Cu -2.49 -1.45 -8.37; Cu 0.03 2.92 -8.37; Cu 2.56 -1.45 -8.37; Cu -3.76 0.73 -8.35; Cu -1.24 -3.64 -8.35; Ti -1.20 -0.76 9.09; Cu -2.50 2.93 -8.37; Ti 1.32 0.70 9.09; Cu 3.82 0.73 -8.37; Ti -1.20 2.16 9.10; Ti 1.32 -2.22 9.10; Ti -3.73 0.70 9.09; Cu -7.57 0.01 -6.31; Cu -5.03 -1.45 -8.37; Ti -1.20 -3.68 9.09; Ti 3.85 -0.76 9.09; Ti -3.73 -2.22 9.10; Cu -6.29 0.73 -8.37; Cu 0.06 1.44 -10.41; Cu 1.31 -0.72 -10.41; Cu -1.22 -0.74 -10.45; Cu -2.50 1.44 -10.41; Cu 2.55 1.44 -10.41; Cu 0.03 -2.94 -10.41; Ti -6.26 -0.76 9.09; Cu -3.75 -0.72 -10.41; Cu -2.47 -2.94 -10.41; Cu -1.22 3.66 -10.41; Cu 3.83 -0.74 -10.45; Cu 0.06 -0.03 11.34; Cu -2.47 -0.02 11.34; Cu -1.21 -2.22 11.34; Cu 1.32 2.16 11.34; Cu 2.59 -0.02 11.34; Cu -4.99 1.44 -10.41; Cu -1.20 2.16 11.54; Cu 1.32 -2.22 11.54; Cu -3.74 2.16 11.34; Cu -6.28 -0.74 -10.45; Cu -3.73 -2.22 11.54; Cu -4.99 -0.03 11.34; Cu 5.12 -0.03 11.34; Cu -7.52 -0.02 11.34"}, "run_times": ["relaxations with the learned potential PET-MAD, which propose the guest's sites, 3 runs (108 to 120 atoms): 88 to 175 s each on 16 vCPUs (AMD EPYC, Intel Xeon).", "r²SCAN relaxation, 10 runs (108 to 120 atoms): 95 to 1,779 s each on 8 vCPUs (AMD EPYC, Intel Xeon).", "r²SCAN single point, with a search for lower electronic states, in the DFT code, 7 runs (108 to 120 atoms): 354 to 1,832 s each on 16 vCPUs (AMD EPYC, AMD EPYC 9755, Intel Xeon).", "PBEsol stresses of the perfect crystal, for its lattice, in the DFT code (1 atoms): 4 s on 16 vCPUs (AMD EPYC).", "PBEsol single point, with a search for lower electronic states, in the DFT code, 2 runs (108 atoms): 319 to 585 s each on 8 vCPUs (AMD EPYC).", "RPBE stresses of the perfect crystal, for its lattice, in the DFT code (1 atoms): 5 s on 16 vCPUs (AMD EPYC).", "RPBE single point, with a search for lower electronic states, in the DFT code, 2 runs (108 atoms): 466 to 680 s each on 8 vCPUs (AMD EPYC, Intel Xeon).", "PBEsol single point, with a search for lower electronic states, in the DFT code (120 atoms): 629 s on 16 vCPUs (Intel Xeon).", "PBEsol single point, with a search for lower electronic states, in the DFT code, 2 runs (120 atoms): 21 to 31 s each on one H200.", "RPBE single point, with a search for lower electronic states, in the DFT code (120 atoms): 1,031 s on 16 vCPUs (Intel Xeon).", "RPBE single point, with a search for lower electronic states, in the DFT code, 2 runs (120 atoms): 23 to 26 s each on one H200.", "r²SCAN relaxation (120 atoms): 27 s on one H200.", "r²SCAN relaxation, 4 runs (120 to 121 atoms): 909 to 2,368 s each on 16 vCPUs (AMD EPYC, Intel Xeon).", "r²SCAN relaxation, 2 runs (120 to 121 atoms): 37 to 38 s each on one H100.", "r²SCAN single point, with a search for lower electronic states, in the DFT code (120 atoms): 118 s on one H200.", "r²SCAN single point, with a search for lower electronic states, in the DFT code, 3 runs (120 to 121 atoms): 56 to 265 s each on one H100.", "PBEsol single point, with a search for lower electronic states, in the DFT code, 2 runs (120 to 121 atoms): 48 to 119 s each on one H100.", "RPBE single point, with a search for lower electronic states, in the DFT code, 2 runs (120 to 121 atoms): 27 to 73 s each on one H100."]}